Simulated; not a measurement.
{"formula": "Sr4Ti3IrO12", "space_group": "P4/m", "property": "band gap", "method": {"name": "HSE06, without phonons or spin–orbit coupling", "program": "The DFT code (and the DFT code for the ground state's spin–orbit coupling)", "known_error": "In our one test on a magnet of a 4d or 5d metal HSE06's gap was about 2 eV wider than the measured one, and in 44 magnetic insulators of 3d metals it missed by 0.7 eV on average."}, "notes": ["Spin–orbit coupling, which is left out, may change this gap.", "An atomic sphere holds only a third to three quarters of a 4d or 5d ion's spin.", "The remaining notes are on the crystal's structure and ground state.", "The magnetic orders were compared without spin–orbit coupling, which is strong on Ir, and can change which is lowest.", "r²SCAN can choose the wrong magnetic order, or give one to a crystal that really has none."], "caution": "Some of these results are doubtful; see the notes after them.", "values": {"band_gap_eV": 1.55, "gap_type": null, "least_direct_gap_eV": null, "band_gap_with_spin_orbit_eV": null, "sizes_of_the_largest_moments_within_atomic_spheres_μB": {"Ir": 0.46}}, "structure": {"cell": {"a": 5.506, "c": 7.903}, "sites": [["Sr", "4i", 0, 0.5, 0.2444], ["Ti", "1a", 0, 0, 0], ["Ti", "1b", 0, 0, 0.5], ["Ti", "1c", 0.5, 0.5, 0], ["Ir", "1d", 0.5, 0.5, 0.5], ["O", "2g", 0, 0, 0.2496], ["O", "2h", 0.5, 0.5, 0.2441], ["O", "4j", 0.2306, 0.2676, 0], ["O", "4k", 0.2246, 0.7278, 0.5]], "relaxed_in": "r²SCAN", "starting_structure": "a calculated one from the Open Quantum Materials Database"}, "ground_state": {"method": "r²SCAN", "program": "The DFT code, and the DFT code for spin–orbit coupling, in r²SCAN's locally collinear form", "energy_above_hull_meV_per_atom": 0, "band_gap_eV": 0.29, "band_gap_with_spin_orbit_eV": 0.37, "magnetic_order": "antiferromagnetic"}, "notes_on_the_results": {"notes": ["Whether the gap is direct is left open, since the calculated cell, of 40 atoms, is nearly 8 copies of a smaller one, whose bands it folds together.", "HSE06 can hold up moments and open a false gap in a compound of a 4d or 5d metal that is really a metal, as many ruthenates and molybdates are.", "HSE06 with spin–orbit coupling isn't set up here for magnets. The change that the coupling makes in r²SCAN would leave a gap of 1.61 eV, but what it does to this partly filled shell there needn't hold in HSE06.", "The remaining notes are on the crystal's structure and ground state.", "The crystal's relaxation began in space group P-1 with 20 atoms in the primitive cell, and ended within 0.03 Å of the higher symmetry of space group P4/m.", "Spin–orbit coupling takes the ground state's largest spin moment from 0.38 to 0.07 μB.", "The two runs' gaps are 0.37 eV with the coupling and 0.31 eV without it. The gap with the coupling is given as it stands, so its difference from the ground state's own gap includes the change of PAW data.", "With spin–orbit coupling, Ir's spin density can point many ways within each atom, and r²SCAN has no unique form for that. The run with it takes the locally collinear form, which follows the spin's direction at each point. The gap and Ir's spin can depend strongly on that choice, and on the code. The projected form, which is the DFT code's default and takes only the spin along one axis, tends to give narrower gaps, and the multicollinear form wider ones. None is known to be the most accurate."]}, "run_times": {"this_property": ["HSE06 single point with band energies, 2 runs (40 atoms, 16 k-points, spin-polarised): 1.9 min (bands at 7 k-points) and 2.1 min (bands at 4 k-points) on 32 vCPUs (AMD EPYC)."]}}